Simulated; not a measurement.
{"material": "amorphous Sb₃₇Ge₂₃Te₄₀", "family": "selector and phase-change alloys", "design": {"base": "Te", "second": "Sb", "second_percent": 37, "third": "Ge", "third_percent": 23, "fourth": null, "fourth_percent": 0}, "nominal_atomic_percent": {"Ge": 23.0, "Sb": 37.0, "Te": 40.0}, "method": "One cell of this glass, which learned potentials quenched from the melt and DFT then relaxed. One cell's values scatter about the glass's. The melts were cooled under a load, which was chosen to bring six trial glasses near their measured densities. So fast a quench leaves more disorder than a real glass has, and the composition may really crystallise or unmix. VASP then calculated the cells in r²SCAN+rVV10 at one k-point, without spin. A cell counts as relaxed if no force is over 0.15 eV/Å. A learned potential proposes how the ions follow a strain or a field, and directions in which it slides are pinned. That can leave one cell's modulus a fifth too high. The moduli are Voigt's averages, an upper bound. Neighbours are counted within 0.4 Å of the sum of their covalent radii but not across four-membered rings, and their means are over the atoms. The mean bond length averages each kind of bond's median. The formation energy is from the elements' crystals and molecules, whose runs had their own cutoff and k-meshes, with no correction. The electrons' responses are plain r²SCAN's. The spectrum is of independent electrons on a finer mesh, with the empty bands raised by HSE06's shift. Tauc's line is fitted where α is 100,000 to 400,000 per cm. The index is at 1550 nm, from that spectrum alone. The index leaves out the defects' absorption, below the Tauc gap or under 0.25 eV in r²SCAN. A nearly gapless cell's index can be a fifth from the others'.", "check_against_measurements": {"summary": "Against measurements on chalcogenide films and glasses, this method's mean error, and its root-mean-square error in a change, were: density 3% low and 4% (32 cases, and 1 with no value); Young's modulus 14% low and 20% (32 cases); index 7% high and 11% (18 cases); dielectric constant κ 4% high and 24% (8 cases, and 2 with no value); Tauc gap 22% low and 29% (27 cases). Over amorphous materials of all sorts, they were 1% high and 2% for 50 bond lengths, and 1% high and 13% for 53 coordination numbers. Between like materials the Tauc gap did no better than predicting no change. There were too few cases to judge dielectric constant κ. No formation energy or thermal conductivity was compared.", "properties": {"density": {"bar": "met", "least_change_taken_as_resolved": "10%"}, "Young's modulus": {"bar": "missed, with an error in a change of 20%, against a bar of 13% and 44% for predicting no change", "least_change_taken_as_resolved": "22%"}, "refractive index": {"bar": "missed, with an error in a change of 11%, against a bar of 3.5% and 22% for predicting no change", "least_change_taken_as_resolved": "13%"}, "mean bond length": {"bar": "missed, with an error in a change of 2.7% among films, against a bar of 2% and 22% for predicting no change", "least_change_taken_as_resolved": "4%"}, "mean coordination number": {"bar": "missed, with an error in a change of 13% (15% among films), against a bar of 10% and 69% for predicting no change", "least_change_taken_as_resolved": "17%"}}, "failed": {"Tauc gap, between like materials": "an error in a change of 29%, against a bar of 9% and 24% for predicting no change"}}, "atoms_in_the_cell": {"Ge": 22, "Sb": 36, "Te": 39}, "density_g_per_cm3": 5.767, "youngs_modulus_gpa": 27.013, "mean_coordination": 2.969, "mean_bond_length_angstrom": 2.791, "formation_energy_ev_per_atom": 0.069, "refractive_index": 5.389, "tauc_gap_ev": 0.296, "bulk_modulus_gpa": 20.264, "shear_modulus_gpa": 10.57, "hse06_gap_between_levels_at_gamma_ev": 0.639, "failures": ["It gave no response to a field. Its gap in r²SCAN is under 0.25 eV, which is too narrow for a finite field."], "structure_from_the_learned_potential": {"cubic_cell_side_angstrom": 14.507, "positions_angstrom": {"Ge": [[8.586, 1.389, 4.05], [12.411, 3.13, 0.531], [5.028, 5.796, 7.154], [2.266, 9.824, 8.991], [2.211, 1.378, 6.653], [11.882, 10.321, 0.734], [9.647, 5.317, 3.688], [0.288, 7.155, 5.429], [4.128, 7.687, 5.886], [6.414, 13.339, 13.866], [2.493, 7.428, 9.368], [0.509, 13.015, 0.372], [14.284, 1.682, 12.168], [6.902, 12.202, 3.534], [9.892, 13.72, 0.741], [11.938, 4.671, 2.62], [5.209, 5.378, 3.236], [11.804, 1.415, 11.755], [2.996, 12.643, 3.618], [1.127, 6.215, 7.668], [0.773, 12.806, 4.828], [11.149, 12.631, 4.13]], "Sb": [[4.929, 4.443, 11.076], [6.992, 5.596, 5.247], [2.821, 4.311, 6.891], [6.258, 5.668, 0.793], [8.164, 1.779, 11.271], [0.683, 4.167, 11.534], [4.114, 3.625, 0.194], [3.052, 9.987, 3.193], [8.027, 9.863, 14.281], [5.892, 12.002, 10.215], [8.895, 10.025, 6.455], [12.912, 7.737, 9.907], [13.577, 5.042, 8.972], [12.584, 8.088, 6.664], [5.613, 10.104, 1.424], [1.789, 3.994, 3.38], [13.667, 9.766, 2.684], [3.672, 10.219, 6.727], [11.338, 5.532, 6.619], [0.221, 10.677, 12.13], [6.985, 3.511, 9.299], [4.177, 11.876, 14.185], [10.026, 8.271, 10.034], [5.118, 6.907, 9.578], [14.184, 10.53, 9.27], [6.587, 8.328, 12.188], [14.386, 13.529, 9.089], [8.392, 14.204, 9.267], [10.38, 6.335, 0.018], [13.822, 7.924, 12.653], [10.508, 1.203, 7.997], [2.863, 6.723, 3.679], [4.202, 14.343, 9.713], [4.647, 7.852, 14.29], [12.823, 1.263, 5.723], [13.666, 12.63, 2.72]], "Te": [[8.077, 5.946, 12.279], [13.564, 4.356, 4.686], [2.895, 3.14, 9.569], [0.96, 9.899, 5.402], [3.254, 13.968, 1.358], [14.475, 1.438, 0.282], [5.63, 0.875, 12.414], [8.664, 12.814, 5.628], [11.049, 0.704, 3.112], [7.327, 14.321, 1.689], [10.833, 3.185, 10.053], [6.299, 10.134, 8.165], [0.857, 0.974, 4.286], [1.491, 10.004, 0.824], [12.564, 12.165, 13.486], [2.025, 7.083, 11.918], [5.025, 13.429, 5.013], [12.956, 6.773, 1.533], [14.433, 2.019, 8.073], [12.689, 13.001, 6.518], [6.041, 1.147, 7.915], [6.387, 8.333, 4.622], [1.736, 5.093, 0.695], [10.457, 10.77, 8.681], [10.295, 1.981, 13.908], [1.22, 14.078, 11.637], [2.374, 13.252, 7.613], [8.585, 12.295, 12.81], [8.973, 2.926, 6.255], [4.569, 2.799, 2.913], [9.009, 6.724, 7.905], [11.311, 13.703, 10.463], [10.888, 8.84, 13.267], [8.395, 3.427, 2.273], [3.515, 10.704, 11.112], [9.749, 11.186, 2.042], [12.679, 4.695, 12.854], [11.181, 9.319, 4.576], [8.755, 7.401, 2.068]]}}, "structure_relaxed_by_dft": {"cubic_cell_side_angstrom": 14.667, "positions_angstrom": {"Ge": [[8.572, 1.305, 4.301], [12.659, 3.165, 0.464], [4.94, 5.867, 7.039], [2.439, 9.872, 9.076], [2.015, 1.479, 6.756], [12.066, 10.413, 0.716], [10.102, 5.325, 3.44], [0.292, 7.281, 5.403], [4.088, 7.859, 5.797], [6.57, 13.353, 14.132], [2.654, 7.481, 9.362], [0.687, 13.08, 0.363], [14.43, 1.694, 12.243], [6.84, 12.378, 3.746], [9.993, 13.835, 0.932], [12.345, 4.717, 2.494], [5.211, 5.378, 3.195], [11.859, 1.484, 11.988], [2.928, 13.163, 3.681], [1.147, 6.379, 7.701], [0.581, 13.157, 4.808], [11.247, 12.63, 4.297]], "Sb": [[4.887, 4.493, 11.075], [6.955, 5.672, 5.234], [2.735, 4.372, 6.924], [6.331, 5.502, 0.763], [8.129, 1.676, 11.653], [0.723, 4.322, 11.61], [4.255, 3.423, 0.271], [3.089, 10.472, 3.399], [8.122, 9.778, 14.457], [5.977, 12.167, 10.208], [9.049, 10.002, 6.615], [13.115, 7.923, 9.985], [13.902, 5.162, 9.16], [12.642, 7.914, 6.673], [5.763, 10.062, 1.5], [1.377, 5.01, 2.931], [13.818, 10.059, 2.765], [3.677, 10.374, 6.713], [11.037, 5.498, 6.136], [0.36, 10.699, 12.215], [7.082, 3.348, 9.567], [4.36, 11.863, 14.388], [10.123, 8.427, 10.168], [5.282, 6.897, 9.475], [14.468, 10.555, 9.315], [6.769, 8.325, 12.332], [14.641, 13.755, 9.196], [8.615, 14.33, 9.645], [10.311, 6.256, 14.515], [14.037, 8.016, 12.766], [10.49, 1.3, 8.213], [3.262, 7.194, 3.278], [4.265, 14.49, 9.704], [4.804, 7.801, 14.483], [12.724, 1.116, 5.913], [13.692, 12.922, 2.571]], "Te": [[8.414, 5.975, 12.398], [13.233, 4.08, 4.907], [2.869, 3.229, 9.593], [0.899, 10.002, 5.392], [3.407, 14.089, 1.243], [0.044, 1.511, 0.22], [5.633, 0.637, 12.641], [8.769, 12.829, 5.713], [11.034, 0.613, 3.321], [7.397, 14.45, 1.781], [10.895, 3.274, 10.27], [6.282, 10.329, 8.123], [0.605, 1.162, 4.42], [1.511, 10.297, 0.953], [12.879, 12.15, 13.531], [2.09, 7.159, 11.88], [5.019, 13.815, 5.119], [13.883, 6.771, 2.023], [14.384, 1.994, 8.304], [12.849, 13.029, 6.671], [6.007, 1.289, 7.924], [6.523, 8.452, 4.788], [2.003, 5.123, 0.181], [10.608, 10.896, 8.828], [10.441, 2.017, 14.216], [1.313, 14.256, 11.732], [2.405, 13.414, 7.683], [8.677, 12.229, 13.037], [8.973, 2.948, 6.459], [4.105, 2.954, 3.088], [8.984, 7.04, 8.068], [11.233, 13.843, 10.837], [11.101, 8.804, 13.451], [8.498, 3.431, 2.6], [3.703, 10.763, 11.212], [9.927, 11.297, 2.072], [12.834, 4.804, 13.025], [11.316, 9.426, 4.704], [9.048, 7.394, 2.145]]}}, "run_times": ["melt and quench on a learned NEP in LAMMPS, and an anneal on PET-MAD-S 1.6, 6 runs (97 to 102 atoms): 704 to 1,115 s each on 4 vCPUs (AMD EPYC, Intel Xeon).", "r²SCAN+rVV10 relaxation in VASP, 6 runs (97 to 102 atoms): 631 to 1,712 s each on 16 vCPUs (AMD EPYC, Intel Xeon).", "a step, with no result, 4 runs: 82 to 9,772 s each on 16 vCPUs (AMD EPYC).", "r²SCAN+rVV10 elastic constants in VASP, 6 runs (97 to 102 atoms): 834 to 1,940 s each on 16 vCPUs (AMD EPYC, Intel Xeon).", "HSE06 levels in VASP, 4 runs (97 to 102 atoms): 213 to 453 s each on 16 vCPUs (AMD EPYC, Intel Xeon).", "r²SCAN optical spectrum in VASP, 4 runs (97 to 102 atoms): 479 to 791 s each on 16 vCPUs (AMD EPYC, Intel Xeon)."]}